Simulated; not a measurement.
{"material": "amorphous Si₀.₈Y₀.₂O₁.₆₃N₀.₁₈ on GaN", "family": "amorphous insulators on GaN and silicon carbide", "design": {"channel": "GaN", "host": "Si", "guest": "Y", "share": 0.2, "nitrogen": 0.1}, "what": "one periodic stack of amorphous Si₀.₈Y₀.₂O₁.₆₃N₀.₁₈ and GaN(0001), with two interfaces", "formula": "Ga120Y9H18N129O81Si36", "method": "Quenched from the melt with the learned potential PET-MAD, and partly relaxed in r²SCAN with the channel's inner planes held. The barriers use this stack's line-up, HSE06 edges for the channel, and dielectric-dependent PBE0 edges for the vibrating glass. The channel is two mirrored halves, whose backs are capped with hydrogen and face each other across a gap.", "check_against_measurements": {"summary": "Barriers for holes were compared with 18 photoemission values from three groups, mostly of simple oxides on GaN. A change of insulator within one group's values was 0.63 eV off, against 1.03 eV for predicting no change, but among the metal oxides alone it was hardly better than predicting no change. Barriers for electrons failed the same check (1.6 eV off, no better than no change), and oxynitrides, the interface's own dipole and the other properties are unchecked.", "properties": {"barrier for holes": {"bar": "missed, with an error in a change of 0.63 eV, where 0.5 was allowed and predicting no change gives 1.03", "least_change_taken_as_resolved": "0.65 eV"}}, "failed": {"barrier for electrons": "an error in a change of 1.63 eV, against a bar of 0.50 and 1.60 for predicting no change"}}, "known_limit": "Against 12 measured cases on GaN and SiC, ten of this method's conduction edges were within about 0.8 eV, as often high as low. MgO's was about 3 eV too low, and that of an oxide of Al and Ti 1.5 eV too high. So a change in the barrier for electrons between insulators was no better than predicting none.", "caveats": ["By our own rule, a cell is partly crystallised if its cations' strongest Bragg peak is over half a perfect crystal's. Glassy ones have 0.15 to 0.4 of it, and some lie between.", "The hybrid's gaps of these glasses can miss those of real films by about 2 eV either way. Silica's is 9.9 eV against a measured 8.9 (Afanas'ev and Stesmans, 2000), and MgO's barriers on GaN are 2.3 eV for holes and 0.1 for electrons, against a measured 1.2 and 2.8 (Supardan and colleagues, 2019)."], "against_photoemission": "This very pair wasn't compared. In the check's SiO₂ on GaN, the barrier for holes is within 0.1 eV of the median of 2 series of measurements (whose values span 1.2 eV). Nitrogen moves the valence edge, and this design may miss by another amount.", "quench_ps": 13.8, "partly_crystallised": false, "strongest_bragg_peak_of_the_cations": 0.186, "barriers_ev": {"electrons": 3.864, "holes": 0.536}, "r2scan_gap_at_one_k_point_ev": 0.45, "largest_force_left_ev_angstrom": 0.102, "structure_from_learned_potential": {"lattice_angstrom": [[9.567, 5.524, 0.0], [-9.567, 5.524, 0.0], [0.0, 0.0, 48.174]], "sites_fractional": [["Ga", 0.0011, 0.5003, 0.5755], ["Ga", 0.1785, 0.8373, 0.5832], ["Ga", 0.0114, 0.002, 0.5847], ["Ga", 0.1692, 0.3297, 0.5817], ["Ga", 0.3401, 0.6657, 0.5808], ["Ga", 0.3374, 0.1717, 0.5824], ["Ga", 0.5051, 0.5022, 0.5801], ["Ga", 0.6753, 0.8339, 0.5826], ["Ga", 0.506, 0.0022, 0.5822], ["Ga", 0.6695, 0.3385, 0.5853], ["Ga", 0.8406, 0.6786, 0.5833], ["Ga", 0.8336, 0.1624, 0.5819], ["N", 0.1716, 0.6654, 0.5691], ["N", 0.3418, 0.0051, 0.5697], ["N", 0.1701, 0.1661, 0.5676], ["N", 0.3335, 0.4985, 0.5684], ["N", 0.5046, 0.8358, 0.5689], ["N", 0.5064, 0.336, 0.5692], ["N", 0.673, 0.6697, 0.5678], ["N", 0.842, 0.9994, 0.5694], ["N", 0.6686, 0.1717, 0.57], ["N", 0.8358, 0.5055, 0.5705], ["N", 0.013, 0.8363, 0.5693], ["N", 1.0, 0.3321, 0.5695], ["Ga", 0.1687, 0.6685, 0.5277], ["Ga", 0.3345, 0.0012, 0.5288], ["Ga", 0.1664, 0.1652, 0.5282], ["Ga", 0.333, 0.4993, 0.5281], ["Ga", 0.5015, 0.8344, 0.5284], ["Ga", 0.5006, 0.333, 0.5287], ["Ga", 0.6678, 0.6678, 0.5281], ["Ga", 0.8351, 0.999, 0.529], ["Ga", 0.6665, 0.1678, 0.529], ["Ga", 0.831, 0.5008, 0.5285], ["Ga", 0.0018, 0.8345, 0.529], ["Ga", 0.0001, 0.3312, 0.5279], ["N", 0.0, 0.5, 0.5152], ["N", 0.1667, 0.8333, 0.5152], ["N", 0.0, 0.0, 0.5152], ["N", 0.1667, 0.3333, 0.5152], ["N", 0.3333, 0.6667, 0.5152], ["N", 0.3333, 0.1667, 0.5152], ["N", 0.5, 0.5, 0.5152], ["N", 0.6667, 0.8333, 0.5152], ["N", 0.5, 0.0, 0.5152], ["N", 0.6667, 0.3333, 0.5152], ["N", 0.8333, 0.6667, 0.5152], ["N", 0.8333, 0.1667, 0.5152], ["Ga", 0.0, 0.5, 0.4746], ["Ga", 0.1667, 0.8333, 0.4746], ["Ga", 0.0, 0.0, 0.4746], ["Ga", 0.1667, 0.3333, 0.4746], ["Ga", 0.3333, 0.6667, 0.4746], ["Ga", 0.3333, 0.1667, 0.4746], ["Ga", 0.5, 0.5, 0.4746], ["Ga", 0.6667, 0.8333, 0.4746], ["Ga", 0.5, 0.0, 0.4746], ["Ga", 0.6667, 0.3333, 0.4746], ["Ga", 0.8333, 0.6667, 0.4746], ["Ga", 0.8333, 0.1667, 0.4746], ["N", 0.1667, 0.6667, 0.4613], ["N", 0.3333, 1.0, 0.4613], ["N", 0.1667, 0.1667, 0.4613], ["N", 0.3333, 0.5, 0.4613], ["N", 0.5, 0.8333, 0.4613], ["N", 0.5, 0.3333, 0.4613], ["N", 0.6667, 0.6667, 0.4613], ["N", 0.8333, 1.0, 0.4613], ["N", 0.6667, 0.1667, 0.4613], ["N", 0.8333, 0.5, 0.4613], ["N", 0.0, 0.8333, 0.4613], ["N", 1.0, 0.3333, 0.4613], ["Ga", 0.1667, 0.6667, 0.4207], ["Ga", 0.3333, 1.0, 0.4207], ["Ga", 0.1667, 0.1667, 0.4207], ["Ga", 0.3333, 0.5, 0.4207], ["Ga", 0.5, 0.8333, 0.4207], ["Ga", 0.5, 0.3333, 0.4207], ["Ga", 0.6667, 0.6667, 0.4207], ["Ga", 0.8333, 1.0, 0.4207], ["Ga", 0.6667, 0.1667, 0.4207], ["Ga", 0.8333, 0.5, 0.4207], ["Ga", 0.0, 0.8333, 0.4207], ["Ga", 1.0, 0.3333, 0.4207], ["N", 0.0, 0.5, 0.4074], ["N", 0.1667, 0.8333, 0.4074], ["N", 0.0, 0.0, 0.4074], ["N", 0.1667, 0.3333, 0.4074], ["N", 0.3333, 0.6667, 0.4074], ["N", 0.3333, 0.1667, 0.4074], ["N", 0.5, 0.5, 0.4074], ["N", 0.6667, 0.8333, 0.4074], ["N", 0.5, 0.0, 0.4074], ["N", 0.6667, 0.3333, 0.4074], ["N", 0.8333, 0.6667, 0.4074], ["N", 0.8333, 0.1667, 0.4074], ["Ga", 0.0, 0.5, 0.3668], ["Ga", 0.1667, 0.8333, 0.3668], ["Ga", 0.0, 0.0, 0.3668], ["Ga", 0.1667, 0.3333, 0.3668], ["Ga", 0.3333, 0.6667, 0.3668], ["Ga", 0.3333, 0.1667, 0.3668], ["Ga", 0.5, 0.5, 0.3668], ["Ga", 0.6667, 0.8333, 0.3668], ["Ga", 0.5, 0.0, 0.3668], ["Ga", 0.6667, 0.3333, 0.3668], ["Ga", 0.8333, 0.6667, 0.3668], ["Ga", 0.8333, 0.1667, 0.3668], ["N", 0.1667, 0.6667, 0.3535], ["N", 0.3333, 1.0, 0.3535], ["N", 0.1667, 0.1667, 0.3535], ["N", 0.3333, 0.5, 0.3535], ["N", 0.5, 0.8333, 0.3535], ["N", 0.5, 0.3333, 0.3535], ["N", 0.6667, 0.6667, 0.3535], ["N", 0.8333, 1.0, 0.3535], ["N", 0.6667, 0.1667, 0.3535], ["N", 0.8333, 0.5, 0.3535], ["N", 0.0, 0.8333, 0.3535], ["N", 1.0, 0.3333, 0.3535], ["H", 0.3333, 1.0, 0.3323], ["H", 0.1667, 0.1667, 0.3323], ["H", 0.3333, 0.5, 0.3323], ["H", 0.5, 0.8333, 0.3323], ["H", 0.6667, 0.6667, 0.3323], ["H", 0.6667, 0.1667, 0.3323], ["H", 0.8333, 0.5, 0.3323], ["H", 0.0, 0.8333, 0.3323], ["H", 1.0, 0.3333, 0.3323], ["Ga", 0.9986, 0.5001, 0.0034], ["Ga", 0.1594, 0.8262, 0.0008], ["Ga", 0.9941, 0.9995, 0.9999], ["Ga", 0.1625, 0.3333, 0.9987], ["Ga", 0.3305, 0.6717, 0.998], ["Ga", 0.3314, 0.1663, 0.0059], ["Ga", 0.496, 0.5017, 0.9999], ["Ga", 0.6665, 0.8359, 0.0], ["Ga", 0.5026, 0.0032, 0.0], ["Ga", 0.6675, 0.3396, 0.001], ["Ga", 0.835, 0.6667, 0.0014], ["Ga", 0.8349, 0.1715, 0.0026], ["N", 0.1669, 0.6655, 0.0149], ["N", 0.3315, 0.998, 0.0119], ["N", 0.1643, 0.1661, 0.0128], ["N", 0.3288, 0.5022, 0.0116], ["N", 0.4988, 0.8344, 0.0129], ["N", 0.4974, 0.334, 0.0135], ["N", 0.666, 0.6682, 0.0124], ["N", 0.8316, 0.9999, 0.0145], ["N", 0.6647, 0.1725, 0.0138], ["N", 0.83, 0.5017, 0.0157], ["N", 0.9986, 0.8368, 0.0135], ["N", 0.0019, 0.3335, 0.0148], ["Ga", 0.1676, 0.6663, 0.0546], ["Ga", 0.3334, 0.9983, 0.0542], ["Ga", 0.1646, 0.1667, 0.0543], ["Ga", 0.3321, 0.5008, 0.053], ["Ga", 0.4996, 0.8326, 0.0536], ["Ga", 0.5013, 0.3349, 0.0547], ["Ga", 0.667, 0.6675, 0.0536], ["Ga", 0.8328, 0.9994, 0.0544], ["Ga", 0.6665, 0.1676, 0.0542], ["Ga", 0.833, 0.5002, 0.0551], ["Ga", 0.9998, 0.8339, 0.0541], ["Ga", 0.0006, 0.3333, 0.0546], ["N", 0.0, 0.5, 0.0672], ["N", 0.1667, 0.8333, 0.0672], ["N", 0.0, 0.0, 0.0672], ["N", 0.1667, 0.3333, 0.0672], ["N", 0.3333, 0.6667, 0.0672], ["N", 0.3333, 0.1667, 0.0672], ["N", 0.5, 0.5, 0.0672], ["N", 0.6667, 0.8333, 0.0672], ["N", 0.5, 0.0, 0.0672], ["N", 0.6667, 0.3333, 0.0672], ["N", 0.8333, 0.6667, 0.0672], ["N", 0.8333, 0.1667, 0.0672], ["Ga", 0.0, 0.5, 0.1078], ["Ga", 0.1667, 0.8333, 0.1078], ["Ga", 0.0, 0.0, 0.1078], ["Ga", 0.1667, 0.3333, 0.1078], ["Ga", 0.3333, 0.6667, 0.1078], ["Ga", 0.3333, 0.1667, 0.1078], ["Ga", 0.5, 0.5, 0.1078], ["Ga", 0.6667, 0.8333, 0.1078], ["Ga", 0.5, 0.0, 0.1078], ["Ga", 0.6667, 0.3333, 0.1078], ["Ga", 0.8333, 0.6667, 0.1078], ["Ga", 0.8333, 0.1667, 0.1078], ["N", 0.1667, 0.6667, 0.1211], ["N", 0.3333, 1.0, 0.1211], ["N", 0.1667, 0.1667, 0.1211], ["N", 0.3333, 0.5, 0.1211], ["N", 0.5, 0.8333, 0.1211], ["N", 0.5, 0.3333, 0.1211], ["N", 0.6667, 0.6667, 0.1211], ["N", 0.8333, 1.0, 0.1211], ["N", 0.6667, 0.1667, 0.1211], ["N", 0.8333, 0.5, 0.1211], ["N", 0.0, 0.8333, 0.1211], ["N", 1.0, 0.3333, 0.1211], ["Ga", 0.1667, 0.6667, 0.1617], ["Ga", 0.3333, 1.0, 0.1617], ["Ga", 0.1667, 0.1667, 0.1617], ["Ga", 0.3333, 0.5, 0.1617], ["Ga", 0.5, 0.8333, 0.1617], ["Ga", 0.5, 0.3333, 0.1617], ["Ga", 0.6667, 0.6667, 0.1617], ["Ga", 0.8333, 1.0, 0.1617], ["Ga", 0.6667, 0.1667, 0.1617], ["Ga", 0.8333, 0.5, 0.1617], ["Ga", 0.0, 0.8333, 0.1617], ["Ga", 1.0, 0.3333, 0.1617], ["N", 0.0, 0.5, 0.175], ["N", 0.1667, 0.8333, 0.175], ["N", 0.0, 0.0, 0.175], ["N", 0.1667, 0.3333, 0.175], ["N", 0.3333, 0.6667, 0.175], ["N", 0.3333, 0.1667, 0.175], ["N", 0.5, 0.5, 0.175], ["N", 0.6667, 0.8333, 0.175], ["N", 0.5, 0.0, 0.175], ["N", 0.6667, 0.3333, 0.175], ["N", 0.8333, 0.6667, 0.175], ["N", 0.8333, 0.1667, 0.175], ["Ga", 0.0, 0.5, 0.2156], ["Ga", 0.1667, 0.8333, 0.2156], ["Ga", 0.0, 0.0, 0.2156], ["Ga", 0.1667, 0.3333, 0.2156], ["Ga", 0.3333, 0.6667, 0.2156], ["Ga", 0.3333, 0.1667, 0.2156], ["Ga", 0.5, 0.5, 0.2156], ["Ga", 0.6667, 0.8333, 0.2156], ["Ga", 0.5, 0.0, 0.2156], ["Ga", 0.6667, 0.3333, 0.2156], ["Ga", 0.8333, 0.6667, 0.2156], ["Ga", 0.8333, 0.1667, 0.2156], ["N", 0.1667, 0.6667, 0.2289], ["N", 0.3333, 1.0, 0.2289], ["N", 0.1667, 0.1667, 0.2289], ["N", 0.3333, 0.5, 0.2289], ["N", 0.5, 0.8333, 0.2289], ["N", 0.5, 0.3333, 0.2289], ["N", 0.6667, 0.6667, 0.2289], ["N", 0.8333, 1.0, 0.2289], ["N", 0.6667, 0.1667, 0.2289], ["N", 0.8333, 0.5, 0.2289], ["N", 0.0, 0.8333, 0.2289], ["N", 1.0, 0.3333, 0.2289], ["H", 0.3333, 1.0, 0.2501], ["H", 0.1667, 0.1667, 0.2501], ["H", 0.3333, 0.5, 0.2501], ["H", 0.5, 0.8333, 0.2501], ["H", 0.6667, 0.6667, 0.2501], ["H", 0.6667, 0.1667, 0.2501], ["H", 0.8333, 0.5, 0.2501], ["H", 0.0, 0.8333, 0.2501], ["H", 1.0, 0.3333, 0.2501], ["O", 0.0194, 0.9524, 0.8026], ["O", 0.5172, 0.1398, 0.7676], ["O", 0.7763, 0.2764, 0.7715], ["O", 0.9559, 0.5226, 0.6716], ["O", 0.9847, 0.1441, 0.6921], ["N", 0.0539, 0.0119, 0.6236], ["Si", 0.3908, 0.9483, 0.8188], ["O", 0.2595, 0.8991, 0.7958], ["O", 0.8159, 0.144, 0.9657], ["O", 0.168, 0.6575, 0.9171], ["O", 0.658, 0.5632, 0.921], ["Y", 0.363, 0.4605, 0.8478], ["O", 0.6894, 0.3706, 0.6226], ["O", 0.6686, 0.9863, 0.7571], ["O", 0.539, 0.9933, 0.8041], ["O", 0.4127, 0.5109, 0.7565], ["O", 0.0483, 0.3754, 0.7651], ["O", 0.0383, 0.4477, 0.8166], ["O", 0.4884, 0.4883, 0.9626], ["Si", 0.429, 0.4796, 0.79], ["O", 0.8743, 0.891, 0.6661], ["Si", 0.3603, 0.8218, 0.635], ["O", 0.4912, 0.3725, 0.7914], ["O", 0.2467, 0.3631, 0.7124], ["N", 0.6536, 0.8316, 0.6222], ["O", 0.9114, 0.0163, 0.8441], ["O", 0.3931, 0.0819, 0.8333], ["N", 0.3087, 0.1048, 0.8845], ["O", 0.94, 0.7531, 0.9002], ["Y", 0.4918, 0.0932, 0.9109], ["Si", 0.523, 0.6719, 0.6316], ["O", 0.0749, 0.6588, 0.8502], ["Si", 0.6455, 0.9386, 0.7242], ["O", 0.6847, 0.0385, 0.9199], ["Si", 0.571, 0.5197, 0.6772], ["Si", 0.0295, 0.6473, 0.7334], ["O", 0.8166, 0.1597, 0.8741], ["Si", 0.9072, 0.3714, 0.7529], ["O", 0.893, 0.4199, 0.8637], ["O", 0.3255, 0.7002, 0.96], ["Si", 0.9523, 0.8584, 0.6406], ["Si", 0.1365, 0.2783, 0.6867], ["O", 0.1385, 0.9121, 0.8487], ["O", 0.3033, 0.0199, 0.7388], ["Si", 0.4655, 0.8155, 0.863], ["O", 0.131, 0.2957, 0.9614], ["Si", 0.0612, 0.1527, 0.9435], ["N", 0.1262, 0.5909, 0.7166], ["Si", 0.8489, 0.5045, 0.9516], ["O", 0.5389, 0.0159, 0.9622], ["Y", 0.2536, 0.5248, 0.9059], ["O", 0.6401, 0.0705, 0.7102], ["Si", 0.3907, 0.4115, 0.7304], ["O", 0.5068, 0.3652, 0.6628], ["O", 0.1125, 0.7769, 0.7552], ["O", 0.8517, 0.7399, 0.6186], ["Si", 0.0357, 0.0813, 0.8206], ["O", 0.6772, 0.8653, 0.9608], ["O", 0.3806, 0.2712, 0.7415], ["O", 0.1276, 0.7697, 0.9654], ["O", 0.7703, 0.7438, 0.8493], ["O", 0.7813, 0.9334, 0.7135], ["Si", 0.2701, 0.8963, 0.761], ["O", 0.2097, 0.2255, 0.6648], ["Si", 0.2616, 0.0755, 0.8511], ["O", 0.3302, 0.1917, 0.6196], ["Si", 0.4469, 0.1726, 0.7404], ["Si", 0.756, 0.2593, 0.8628], ["O", 0.0157, 0.1988, 0.8051], ["O", 0.0152, 0.7775, 0.6593], ["O", 0.1056, 0.4048, 0.6783], ["Si", 0.0481, 0.5005, 0.8485], ["O", 0.9804, 0.0031, 0.9609], ["O", 0.3098, 0.3631, 0.8936], ["Si", 0.5602, 0.4291, 0.9414], ["O", 0.1778, 0.1384, 0.9267], ["O", 0.2387, 0.8246, 0.6183], ["O", 0.5767, 0.2539, 0.7194], ["O", 0.514, 0.9683, 0.6256], ["Si", 0.8222, 0.0781, 0.9006], ["O", 0.1529, 0.2952, 0.6184], ["Si", 0.7005, 0.2345, 0.7045], ["O", 0.442, 0.9097, 0.885], ["Y", 0.0205, 0.7684, 0.8145], ["O", 0.7281, 0.0126, 0.6659], ["O", 0.9485, 0.4629, 0.9677], ["O", 0.8538, 0.6523, 0.963], ["Y", 0.3386, 0.6484, 0.6974], ["O", 0.7864, 0.5802, 0.8143], ["O", 0.7894, 0.1254, 0.6181], ["Si", 0.9134, 0.6425, 0.6781], ["O", 0.6939, 0.2758, 0.6724], ["Si", 0.8469, 0.9974, 0.6836], ["O", 0.4148, 0.6585, 0.8751], ["O", 0.6988, 0.2351, 0.8323], ["Si", 0.1, 0.3649, 0.7968], ["N", 0.8729, 0.3366, 0.7165], ["O", 0.6275, 0.881, 0.8523], ["O", 0.5903, 0.482, 0.8544], ["Si", 0.5489, 0.0057, 0.7711], ["O", 0.513, 0.626, 0.6649], ["N", 0.4575, 0.2748, 0.9273], ["Si", 0.1883, 0.1803, 0.6318], ["O", 0.9404, 0.6833, 0.7112], ["O", 0.6561, 0.2688, 0.8858], ["O", 0.1926, 0.1645, 0.8374], ["Si", 0.6633, 0.6009, 0.8296], ["Si", 0.3158, 0.2283, 0.9068], ["O", 0.3765, 0.684, 0.6217], ["O", 0.5163, 0.5075, 0.7089], ["Si", 0.0109, 0.458, 0.6956], ["Si", 0.6791, 0.0123, 0.9534], ["O", 0.8027, 0.9233, 0.892], ["Y", 0.6659, 0.3407, 0.7992], ["O", 0.3655, 0.8152, 0.8371], ["N", 0.2681, 0.4248, 0.8044], ["O", 0.3531, 0.7943, 0.6671], ["Y", 0.8289, 0.7869, 0.9309], ["O", 0.9607, 0.1586, 0.919], ["O", 0.3001, 0.913, 0.9285], ["O", 0.5105, 0.7935, 0.7182], ["O", 0.677, 0.3965, 0.9622], ["O", 0.4028, 0.8738, 0.7585], ["Si", 0.2363, 0.7634, 0.9439], ["Si", 0.6618, 0.3838, 0.6547], ["Y", 0.1586, 0.8254, 0.8888], ["O", 0.9262, 0.5298, 0.756], ["N", 0.5325, 0.6072, 0.8137], ["O", 0.1529, 0.4658, 0.866], ["O", 0.5126, 0.54, 0.6167], ["Si", 0.6786, 0.988, 0.6339], ["Si", 0.7753, 0.8888, 0.8574], ["O", 0.857, 0.4838, 0.9199], ["Y", 0.7714, 0.5253, 0.8847], ["N", 0.738, 0.5539, 0.6705]]}, "structure_after_r2scan": {"lattice_angstrom": [[9.567, 5.524, 0.0], [-9.567, 5.524, 0.0], [0.0, 0.0, 48.174]], "sites_fractional": [["Ga", 0.0003, 0.4988, 0.5763], ["Ga", 0.1771, 0.8361, 0.5832], ["Ga", 0.0094, 0.9989, 0.5848], ["Ga", 0.1679, 0.3273, 0.5818], ["Ga", 0.3389, 0.6646, 0.5812], ["Ga", 0.3354, 0.1695, 0.5825], ["Ga", 0.5035, 0.5007, 0.5801], ["Ga", 0.6736, 0.8317, 0.5835], ["Ga", 0.505, 0.0005, 0.5829], ["Ga", 0.6665, 0.3351, 0.5848], ["Ga", 0.8386, 0.6763, 0.5832], ["Ga", 0.8321, 0.1604, 0.5819], ["N", 0.1706, 0.6641, 0.5692], ["N", 0.3413, 0.0037, 0.5698], ["N", 0.1681, 0.1635, 0.5675], ["N", 0.3316, 0.4972, 0.5684], ["N", 0.5036, 0.8345, 0.5691], ["N", 0.5039, 0.3344, 0.569], ["N", 0.6714, 0.6685, 0.5678], ["N", 0.84, 0.9968, 0.5695], ["N", 0.6671, 0.1694, 0.5697], ["N", 0.8345, 0.5034, 0.5705], ["N", 0.0116, 0.8341, 0.5692], ["N", 0.9987, 0.3304, 0.5695], ["Ga", 0.1686, 0.6682, 0.528], ["Ga", 0.3348, 0.0013, 0.5291], ["Ga", 0.1663, 0.165, 0.5283], ["Ga", 0.3328, 0.4993, 0.5282], ["Ga", 0.5015, 0.8344, 0.5287], ["Ga", 0.5001, 0.3329, 0.5288], ["Ga", 0.6676, 0.6679, 0.5283], ["Ga", 0.8347, 0.9985, 0.5292], ["Ga", 0.6659, 0.1671, 0.5291], ["Ga", 0.8311, 0.5008, 0.5287], ["Ga", 0.0018, 0.8344, 0.5292], ["Ga", 0.9999, 0.3312, 0.5282], ["N", 0.0, 0.5, 0.5152], ["N", 0.1667, 0.8333, 0.5152], ["N", 0.0, 0.0, 0.5152], ["N", 0.1667, 0.3333, 0.5152], ["N", 0.3333, 0.6667, 0.5152], ["N", 0.3333, 0.1667, 0.5152], ["N", 0.5, 0.5, 0.5152], ["N", 0.6667, 0.8333, 0.5152], ["N", 0.5, 0.0, 0.5152], ["N", 0.6667, 0.3333, 0.5152], ["N", 0.8333, 0.6667, 0.5152], ["N", 0.8333, 0.1667, 0.5152], ["Ga", 0.0, 0.5, 0.4746], ["Ga", 0.1667, 0.8333, 0.4746], ["Ga", 0.0, 0.0, 0.4746], ["Ga", 0.1667, 0.3333, 0.4746], ["Ga", 0.3333, 0.6667, 0.4746], ["Ga", 0.3333, 0.1667, 0.4746], ["Ga", 0.5, 0.5, 0.4746], ["Ga", 0.6667, 0.8333, 0.4746], ["Ga", 0.5, 0.0, 0.4746], ["Ga", 0.6667, 0.3333, 0.4746], ["Ga", 0.8333, 0.6667, 0.4746], ["Ga", 0.8333, 0.1667, 0.4746], ["N", 0.1667, 0.6667, 0.4613], ["N", 0.3333, 1.0, 0.4613], ["N", 0.1667, 0.1667, 0.4613], ["N", 0.3333, 0.5, 0.4613], ["N", 0.5, 0.8333, 0.4613], ["N", 0.5, 0.3333, 0.4613], ["N", 0.6667, 0.6667, 0.4613], ["N", 0.8333, 1.0, 0.4613], ["N", 0.6667, 0.1667, 0.4613], ["N", 0.8333, 0.5, 0.4613], ["N", 0.0, 0.8333, 0.4613], ["N", 1.0, 0.3333, 0.4613], ["Ga", 0.1667, 0.6667, 0.4207], ["Ga", 0.3333, 1.0, 0.4207], ["Ga", 0.1667, 0.1667, 0.4207], ["Ga", 0.3333, 0.5, 0.4207], ["Ga", 0.5, 0.8333, 0.4207], ["Ga", 0.5, 0.3333, 0.4207], ["Ga", 0.6667, 0.6667, 0.4207], ["Ga", 0.8333, 1.0, 0.4207], ["Ga", 0.6667, 0.1667, 0.4207], ["Ga", 0.8333, 0.5, 0.4207], ["Ga", 0.0, 0.8333, 0.4207], ["Ga", 1.0, 0.3333, 0.4207], ["N", 0.0, 0.5, 0.4074], ["N", 0.1667, 0.8333, 0.4074], ["N", 0.0, 0.0, 0.4074], ["N", 0.1667, 0.3333, 0.4074], ["N", 0.3333, 0.6667, 0.4074], ["N", 0.3333, 0.1667, 0.4074], ["N", 0.5, 0.5, 0.4074], ["N", 0.6667, 0.8333, 0.4074], ["N", 0.5, 0.0, 0.4074], ["N", 0.6667, 0.3333, 0.4074], ["N", 0.8333, 0.6667, 0.4074], ["N", 0.8333, 0.1667, 0.4074], ["Ga", 0.0, 0.5, 0.3668], ["Ga", 0.1667, 0.8333, 0.3668], ["Ga", 0.0, 0.0, 0.3668], ["Ga", 0.1667, 0.3333, 0.3668], ["Ga", 0.3333, 0.6667, 0.3668], ["Ga", 0.3333, 0.1667, 0.3668], ["Ga", 0.5, 0.5, 0.3668], ["Ga", 0.6667, 0.8333, 0.3668], ["Ga", 0.5, 0.0, 0.3668], ["Ga", 0.6667, 0.3333, 0.3668], ["Ga", 0.8333, 0.6667, 0.3668], ["Ga", 0.8333, 0.1667, 0.3668], ["N", 0.1667, 0.6667, 0.3535], ["N", 0.3333, 1.0, 0.3535], ["N", 0.1667, 0.1667, 0.3535], ["N", 0.3333, 0.5, 0.3535], ["N", 0.5, 0.8333, 0.3535], ["N", 0.5, 0.3333, 0.3535], ["N", 0.6667, 0.6667, 0.3535], ["N", 0.8333, 1.0, 0.3535], ["N", 0.6667, 0.1667, 0.3535], ["N", 0.8333, 0.5, 0.3535], ["N", 0.0, 0.8333, 0.3535], ["N", 1.0, 0.3333, 0.3535], ["H", 0.3333, 1.0, 0.3323], ["H", 0.1667, 0.1667, 0.3323], ["H", 0.3333, 0.5, 0.3323], ["H", 0.5, 0.8333, 0.3323], ["H", 0.6667, 0.6667, 0.3323], ["H", 0.6667, 0.1667, 0.3323], ["H", 0.8333, 0.5, 0.3323], ["H", 0.0, 0.8333, 0.3323], ["H", 1.0, 0.3333, 0.3323], ["Ga", 0.9952, 0.4983, 0.0025], ["Ga", 0.1564, 0.8233, 0.0003], ["Ga", 0.9905, 0.9964, 0.9993], ["Ga", 0.1582, 0.3298, 0.9978], ["Ga", 0.3273, 0.6695, 0.9978], ["Ga", 0.3293, 0.1646, 0.0049], ["Ga", 0.4929, 0.4988, 0.9994], ["Ga", 0.6633, 0.8341, 0.9996], ["Ga", 0.4992, 0.0005, 0.9999], ["Ga", 0.6645, 0.3373, 0.0005], ["Ga", 0.8322, 0.6641, 0.0004], ["Ga", 0.8314, 0.1692, 0.0015], ["N", 0.1634, 0.6626, 0.0149], ["N", 0.3283, 0.9958, 0.012], ["N", 0.1617, 0.1637, 0.0124], ["N", 0.3255, 0.499, 0.0114], ["N", 0.4961, 0.832, 0.0132], ["N", 0.4952, 0.3321, 0.0135], ["N", 0.6634, 0.6662, 0.012], ["N", 0.8291, 0.9986, 0.0143], ["N", 0.6622, 0.1706, 0.0137], ["N", 0.8271, 0.5, 0.0154], ["N", 0.9954, 0.834, 0.0132], ["N", 0.9984, 0.3315, 0.0143], ["Ga", 0.167, 0.6657, 0.0543], ["Ga", 0.3329, 0.9981, 0.0539], ["Ga", 0.1644, 0.1665, 0.0539], ["Ga", 0.3314, 0.5003, 0.0526], ["Ga", 0.4994, 0.8324, 0.0535], ["Ga", 0.501, 0.3345, 0.0544], ["Ga", 0.6668, 0.6673, 0.0532], ["Ga", 0.8325, 0.9994, 0.054], ["Ga", 0.6665, 0.1677, 0.0539], ["Ga", 0.8328, 0.5003, 0.0547], ["Ga", 0.9991, 0.8335, 0.0536], ["Ga", 0.0001, 0.333, 0.0541], ["N", 0.0, 0.5, 0.0672], ["N", 0.1667, 0.8333, 0.0672], ["N", 0.0, 0.0, 0.0672], ["N", 0.1667, 0.3333, 0.0672], ["N", 0.3333, 0.6667, 0.0672], ["N", 0.3333, 0.1667, 0.0672], ["N", 0.5, 0.5, 0.0672], ["N", 0.6667, 0.8333, 0.0672], ["N", 0.5, 0.0, 0.0672], ["N", 0.6667, 0.3333, 0.0672], ["N", 0.8333, 0.6667, 0.0672], ["N", 0.8333, 0.1667, 0.0672], ["Ga", 0.0, 0.5, 0.1078], ["Ga", 0.1667, 0.8333, 0.1078], ["Ga", 0.0, 0.0, 0.1078], ["Ga", 0.1667, 0.3333, 0.1078], ["Ga", 0.3333, 0.6667, 0.1078], ["Ga", 0.3333, 0.1667, 0.1078], ["Ga", 0.5, 0.5, 0.1078], ["Ga", 0.6667, 0.8333, 0.1078], ["Ga", 0.5, 0.0, 0.1078], ["Ga", 0.6667, 0.3333, 0.1078], ["Ga", 0.8333, 0.6667, 0.1078], ["Ga", 0.8333, 0.1667, 0.1078], ["N", 0.1667, 0.6667, 0.1211], ["N", 0.3333, 1.0, 0.1211], ["N", 0.1667, 0.1667, 0.1211], ["N", 0.3333, 0.5, 0.1211], ["N", 0.5, 0.8333, 0.1211], ["N", 0.5, 0.3333, 0.1211], ["N", 0.6667, 0.6667, 0.1211], ["N", 0.8333, 1.0, 0.1211], ["N", 0.6667, 0.1667, 0.1211], ["N", 0.8333, 0.5, 0.1211], ["N", 0.0, 0.8333, 0.1211], ["N", 1.0, 0.3333, 0.1211], ["Ga", 0.1667, 0.6667, 0.1617], ["Ga", 0.3333, 1.0, 0.1617], ["Ga", 0.1667, 0.1667, 0.1617], ["Ga", 0.3333, 0.5, 0.1617], ["Ga", 0.5, 0.8333, 0.1617], ["Ga", 0.5, 0.3333, 0.1617], ["Ga", 0.6667, 0.6667, 0.1617], ["Ga", 0.8333, 1.0, 0.1617], ["Ga", 0.6667, 0.1667, 0.1617], ["Ga", 0.8333, 0.5, 0.1617], ["Ga", 0.0, 0.8333, 0.1617], ["Ga", 1.0, 0.3333, 0.1617], ["N", 0.0, 0.5, 0.175], ["N", 0.1667, 0.8333, 0.175], ["N", 0.0, 0.0, 0.175], ["N", 0.1667, 0.3333, 0.175], ["N", 0.3333, 0.6667, 0.175], ["N", 0.3333, 0.1667, 0.175], ["N", 0.5, 0.5, 0.175], ["N", 0.6667, 0.8333, 0.175], ["N", 0.5, 0.0, 0.175], ["N", 0.6667, 0.3333, 0.175], ["N", 0.8333, 0.6667, 0.175], ["N", 0.8333, 0.1667, 0.175], ["Ga", 0.0, 0.5, 0.2156], ["Ga", 0.1667, 0.8333, 0.2156], ["Ga", 0.0, 0.0, 0.2156], ["Ga", 0.1667, 0.3333, 0.2156], ["Ga", 0.3333, 0.6667, 0.2156], ["Ga", 0.3333, 0.1667, 0.2156], ["Ga", 0.5, 0.5, 0.2156], ["Ga", 0.6667, 0.8333, 0.2156], ["Ga", 0.5, 0.0, 0.2156], ["Ga", 0.6667, 0.3333, 0.2156], ["Ga", 0.8333, 0.6667, 0.2156], ["Ga", 0.8333, 0.1667, 0.2156], ["N", 0.1667, 0.6667, 0.2289], ["N", 0.3333, 1.0, 0.2289], ["N", 0.1667, 0.1667, 0.2289], ["N", 0.3333, 0.5, 0.2289], ["N", 0.5, 0.8333, 0.2289], ["N", 0.5, 0.3333, 0.2289], ["N", 0.6667, 0.6667, 0.2289], ["N", 0.8333, 1.0, 0.2289], ["N", 0.6667, 0.1667, 0.2289], ["N", 0.8333, 0.5, 0.2289], ["N", 0.0, 0.8333, 0.2289], ["N", 1.0, 0.3333, 0.2289], ["H", 0.3333, 1.0, 0.2501], ["H", 0.1667, 0.1667, 0.2501], ["H", 0.3333, 0.5, 0.2501], ["H", 0.5, 0.8333, 0.2501], ["H", 0.6667, 0.6667, 0.2501], ["H", 0.6667, 0.1667, 0.2501], ["H", 0.8333, 0.5, 0.2501], ["H", 0.0, 0.8333, 0.2501], ["H", 1.0, 0.3333, 0.2501], ["O", 0.001, 0.9381, 0.802], ["O", 0.493, 0.1221, 0.7665], ["O", 0.7538, 0.253, 0.7701], ["O", 0.936, 0.504, 0.6699], ["O", 0.9823, 0.1298, 0.6954], ["N", 0.0478, 0.0051, 0.6236], ["Si", 0.3658, 0.9272, 0.8179], ["O", 0.233, 0.8764, 0.7952], ["O", 0.8042, 0.1365, 0.9648], ["O", 0.156, 0.6441, 0.9174], ["O", 0.645, 0.5477, 0.9203], ["Y", 0.3424, 0.4404, 0.846], ["O", 0.6739, 0.3572, 0.622], ["O", 0.6436, 0.9682, 0.7561], ["O", 0.5128, 0.9732, 0.8027], ["O", 0.4034, 0.5024, 0.7554], ["O", 0.0278, 0.3558, 0.7634], ["O", 0.0205, 0.4342, 0.8144], ["O", 0.4784, 0.4766, 0.9624], ["Si", 0.4132, 0.4647, 0.7888], ["O", 0.8705, 0.885, 0.6668], ["Si", 0.3557, 0.8193, 0.6356], ["O", 0.475, 0.3566, 0.7888], ["O", 0.2458, 0.3727, 0.7096], ["N", 0.6483, 0.8282, 0.623], ["O", 0.893, 0.0024, 0.8433], ["O", 0.3688, 0.0613, 0.8323], ["N", 0.2923, 0.0924, 0.8838], ["O", 0.9244, 0.7374, 0.8994], ["Y", 0.4752, 0.0796, 0.9092], ["Si", 0.5167, 0.6679, 0.6322], ["O", 0.0529, 0.6407, 0.8497], ["Si", 0.6247, 0.9203, 0.7235], ["O", 0.669, 0.0237, 0.9193], ["Si", 0.5597, 0.51, 0.6766], ["Si", 0.005, 0.6259, 0.7325], ["O", 0.7969, 0.1421, 0.8733], ["Si", 0.8847, 0.3492, 0.7516], ["O", 0.8735, 0.4001, 0.8616], ["O", 0.3183, 0.6957, 0.9603], ["Si", 0.9448, 0.8514, 0.6409], ["Si", 0.1251, 0.2687, 0.6868], ["O", 0.1173, 0.896, 0.8489], ["O", 0.2742, 0.0041, 0.7391], ["Si", 0.445, 0.7977, 0.8617], ["O", 0.1138, 0.2836, 0.9611], ["Si", 0.0462, 0.1409, 0.9429], ["N", 0.1007, 0.57, 0.7151], ["Si", 0.8381, 0.495, 0.9506], ["O", 0.5278, 0.0088, 0.9622], ["Y", 0.2305, 0.5059, 0.9035], ["O", 0.6144, 0.0472, 0.7081], ["Si", 0.3833, 0.4056, 0.7292], ["O", 0.4906, 0.3558, 0.6619], ["O", 0.0879, 0.7561, 0.7539], ["O", 0.8434, 0.7385, 0.6179], ["Si", 0.017, 0.0674, 0.8197], ["O", 0.6656, 0.8576, 0.9607], ["O", 0.356, 0.2558, 0.7384], ["O", 0.1179, 0.7606, 0.9654], ["O", 0.7556, 0.7304, 0.8481], ["O", 0.7633, 0.9185, 0.7134], ["Si", 0.2429, 0.8774, 0.7604], ["O", 0.1974, 0.2152, 0.6648], ["Si", 0.2409, 0.0591, 0.8506], ["O", 0.3233, 0.1848, 0.6195], ["Si", 0.4205, 0.1551, 0.7397], ["Si", 0.7363, 0.2406, 0.8612], ["O", 0.9963, 0.1842, 0.8042], ["O", 0.0028, 0.7624, 0.6583], ["O", 0.0789, 0.3814, 0.6769], ["Si", 0.028, 0.4835, 0.8464], ["O", 0.9673, 0.9929, 0.9608], ["O", 0.2922, 0.3485, 0.8932], ["Si", 0.5471, 0.4151, 0.9409], ["O", 0.1654, 0.1286, 0.927], ["O", 0.237, 0.8243, 0.6181], ["O", 0.5506, 0.2301, 0.7183], ["O", 0.5107, 0.9652, 0.6262], ["Si", 0.805, 0.0618, 0.8997], ["O", 0.148, 0.2889, 0.6182], ["Si", 0.6751, 0.2125, 0.7035], ["O", 0.4216, 0.8942, 0.8832], ["Y", 0.9935, 0.7522, 0.815], ["O", 0.7341, 0.0162, 0.6659], ["O", 0.9383, 0.4554, 0.9673], ["O", 0.8429, 0.6431, 0.962], ["Y", 0.3153, 0.6331, 0.6979], ["O", 0.7661, 0.5584, 0.8147], ["O", 0.7834, 0.1209, 0.6177], ["Si", 0.8975, 0.6265, 0.6768], ["O", 0.6693, 0.2567, 0.6713], ["Si", 0.8422, 0.9895, 0.685], ["O", 0.394, 0.6414, 0.874], ["O", 0.6752, 0.2131, 0.8311], ["Si", 0.0825, 0.3494, 0.7951], ["N", 0.848, 0.3144, 0.7151], ["O", 0.6077, 0.8629, 0.8515], ["O", 0.5722, 0.4692, 0.8551], ["Si", 0.5224, 0.9867, 0.7697], ["O", 0.5013, 0.6169, 0.6649], ["N", 0.4425, 0.2611, 0.927], ["Si", 0.1815, 0.1733, 0.632], ["O", 0.9195, 0.665, 0.7099], ["O", 0.6403, 0.2549, 0.8846], ["O", 0.1736, 0.1494, 0.8368], ["Si", 0.6446, 0.5832, 0.8296], ["Si", 0.3003, 0.2153, 0.9064], ["O", 0.3719, 0.6818, 0.6217], ["O", 0.5149, 0.4975, 0.7089], ["Si", 0.9862, 0.4364, 0.6944], ["Si", 0.6664, 0.0036, 0.9529], ["O", 0.7844, 0.9068, 0.8911], ["Y", 0.6475, 0.322, 0.7977], ["O", 0.3436, 0.7936, 0.8359], ["N", 0.2508, 0.4099, 0.8023], ["O", 0.3437, 0.7871, 0.6673], ["Y", 0.8112, 0.7709, 0.9289], ["O", 0.9447, 0.1421, 0.9181], ["O", 0.2867, 0.9007, 0.9278], ["O", 0.4927, 0.7724, 0.7176], ["O", 0.667, 0.3863, 0.9616], ["O", 0.3765, 0.8567, 0.7566], ["Si", 0.2259, 0.753, 0.9436], ["Si", 0.6437, 0.3695, 0.6541], ["Y", 0.1432, 0.8081, 0.8881], ["O", 0.901, 0.5068, 0.7546], ["N", 0.5151, 0.5877, 0.8131], ["O", 0.1326, 0.4474, 0.8636], ["O", 0.5063, 0.538, 0.6164], ["Si", 0.6763, 0.986, 0.6345], ["Si", 0.7569, 0.8736, 0.8563], ["O", 0.8454, 0.4699, 0.9191], ["Y", 0.7564, 0.5075, 0.8833], ["N", 0.7239, 0.5417, 0.6685]]}, "definitions": "The barrier for holes is the channel's valence edge less the insulator's, and that for electrons is the insulator's conduction edge less the channel's. By our own rule, the glass's valence edge passes over one filled level for every 20 anions, which in oxides usually puts it 0.2 to 0.7 eV under the highest, and with nitrogen can put it further. Its conduction edge passes over up to as many empty levels that are spread over fewer than ten atoms.", "run_times": ["r²SCAN and HSE06 on the channel's crystal (4 atoms): 11 s on 16 vCPUs (Intel Xeon).", "melt, quench and vibrations of the glass with PET-MAD, 6 runs (112 atoms): 1,981 to 2,638 s each on 4 vCPUs (AMD EPYC).", "r²SCAN relaxation of the glass in the DFT code, 6 runs (112 atoms): 280 to 476 s each on 16 vCPUs (Intel Xeon).", "levels of the glass in the DFT code, once with HSE06 and twice with dielectric-dependent PBE0, 6 runs (112 atoms): 243 to 401 s each on 16 vCPUs (Intel Xeon).", "melt and quench of the insulator on the channel with PET-MAD, 10 runs (303 atoms): 798 to 1,697 s each on 16 vCPUs (AMD EPYC, Intel Xeon).", "r²SCAN relaxation of the stack in the DFT code, 10 runs (393 atoms): 479 to 1,305 s each on 16 vCPUs (Intel Xeon)."]}